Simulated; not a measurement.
{"formula": "Fe3(BO3)2", "space_group": "Pnnm", "property": "relaxed structure and formation energy", "method": {"name": "r²SCAN+U (U = 2.5 eV on Fe)", "program": "dft", "known_error": "On oxides and halides with a U in our tests, it missed measured formation enthalpies by 0.03 eV per atom and volumes by 1% on average. Its competing phases and elements may have used any of our builds. Put on one zero, their energies agreed within 0.13 meV per atom in nine of ten, but about one magnetic run in fifty ended in another state."}, "notes": ["A learned potential took the relaxation's first steps, and DFT finished it. No distortion of lower symmetry was looked for, except any that an order of spins or orbitals brings, so the crystal may be unstable against one.", "The hull is built from a list of measured and predicted phases of these elements, in the same method. Most of those were relaxed by a learned potential and then loosely by DFT, which in a few left the potential's cell as it was.", "The energies of the metals with a U, and of O₂, F₂ and Cl₂, each have a shift that is fitted to measured formation enthalpies.", "A label such as Fe1 counts that element's sites, in the structure's order.", "The formation energy is relative to Fe's fitted energy, α-rhombohedral B and O₂'s fitted energy.", "Our list of phases has no other structure of this formula, so none was compared.", "In our tests on oxides, the gap in r²SCAN with a U missed measured ones by 0.5 eV on average, and was about as often too wide as too narrow.", "r²SCAN+U can choose the wrong magnetic order, or give one to a crystal that really has none."], "caution": "Some of these results are doubtful; see the notes after them.", "values": {"formation_energy_eV_per_atom": -2.043, "energy_above_hull_meV_per_atom": 5, "band_gap_eV": 2.56, "gap_is_direct": false, "least_direct_gap_eV": 2.66, "density_g_per_cm3": 4.33, "volume_Å3_per_atom": 9.95, "magnetic_order": "antiferromagnetic", "kind_of_order_is_decided_in_this_method": true, "net_moment_μB_per_formula_unit": 0.0, "dimensions_of_bonding": 3, "is_polar": false, "nearest_neighbours_Å": {"B–O": 1.37, "Fe–O": 2.05}, "neighbours": {"Fe1": "6 O (2 at 2.05 and 4 at 2.20 Å)", "Fe2": "6 O (2 at 2.13, 2 at 2.14 and 2 at 2.26 Å) [FeO₆ octahedron, angles 81 to 107°]", "B": "3 O (1 at 1.37 and 2 at 1.39 Å)", "O1": "1 B at 1.37 Å and 3 Fe (1 at 2.05 and 2 at 2.26 Å)", "O2": "1 B at 1.39 Å and 3 Fe (1 at 2.13, 1 at 2.14 and 1 at 2.20 Å)"}, "shortest_distances_of_other_pairs_Å": {"Fe–Fe": 3.21}, "lowest_mixture_of_other_formulas": [{"formula": "Fe4B6O13", "space_group": "I-42m", "share_of_atoms": 0.492, "formation_energy_eV_per_atom": -2.291, "structure_is_by_analogy": true}, {"formula": "Fe3O2(BO3)", "space_group": "Pbam", "share_of_atoms": 0.481, "formation_energy_eV_per_atom": -1.913, "structure_is_from": "the Materials Project"}, {"formula": "Fe", "share_of_atoms": 0.027}], "energy_above_that_mixture_meV_per_atom": 5}, "structure": {"cell": {"a": 4.598, "b": 5.542, "c": 8.591}, "sites": [["Fe", "2a", 0, 0, 0], ["Fe", "4f", 0, 0.5, 0.189], ["B", "4g", 0.4581, 0.2582, 0], ["O", "4g", 0.2496, 0.6926, 0], ["O", "8h", 0.1953, 0.7195, 0.363]], "relaxed_in": "r²SCAN+U (U = 2.5 eV on Fe)", "before_relaxation": {"source": "a calculated one from the Open Quantum Materials Database", "space_group": "Pnnm", "cell": {"a": 4.57, "b": 5.511, "c": 8.532}, "sites": [["Fe", "2a", 0, 0, 0], ["Fe", "4f", 0, 0.5, 0.1884], ["B", "4g", 0.4562, 0.2587, 0], ["O", "4g", 0.2505, 0.6865, 0], ["O", "8h", 0.198, 0.7168, 0.3616]]}}, "notes_on_the_results": {"notes": ["Through its 6 O, Fe1 shares edges with 4 Fe and 2 B, and corners with 4 Fe (Fe–O–Fe 109°) and 2 B. Through its 6 O, Fe2 shares edges with 3 Fe, and corners with 6 Fe (Fe–O–Fe 109 to 123°) and 6 B. Through its 3 O, B shares an edge with 1 Fe, and corners with 7 Fe.", "The relaxed crystal is itself among the listed phases, one built by analogy with a form of Mn₃B₂O₆.", "The lowest calculated mixture of competing phases rests on the fitted energy of Fe, with which that metal's compounds are usually off by 0.1 eV for each of its atoms, and seldom by over 0.3. Alloys and other metal-rich compounds of Fe are left out in r²SCAN+U, and one of them might lower the mixture.", "Occupations of the d shells' natural orbitals, out of 1 for each spin, with U = 2.5 eV on Fe: Fe1, majority 1.00 × 3, 0.99 × 2 and minority 0.98, 0.13, 0.09, 0.03 × 2; Fe2, majority 1.00 × 3, 0.99 × 2 and minority 0.99, 0.10, 0.08, 0.03 × 2.", "The electrons with a U may settle in several states, and this is the lowest that a search found in this cell.", "The band gap is indirect, from the zone-boundary point k = (0.5, 0.5, 0) to Γ. The least direct gap lies at Γ. Here k is in the reciprocal axes of the conventional cell."]}, "run_times": {"relaxation_and_ground_state": ["The learned potential PET-OMat, first guess at the structure, which DFT may not use (22 atoms): 8 s on 4 vCPUs (AMD EPYC).", "r²SCAN+U single point, 25 runs: from 8 s (22 atoms, 36 k-points, light settings) to 40 s (44 atoms, 16 k-points, spin-polarised, light settings) on 4 vCPUs (AMD EPYC), summing to 9.3 min.", "r²SCAN+U single point, 9 runs (spin-polarised): from 10 s (44 atoms, 16 k-points, light settings) to 30 s (22 atoms, 180 k-points) on 16 vCPUs, summing to 2.5 min.", "r²SCAN+U search for the lowest filling of the orbitals, 2 runs (22 atoms, 18 k-points, spin-polarised, light settings): 27 s to 4.6 min each on 4 vCPUs (AMD EPYC).", "r²SCAN+U relaxation (22 atoms, 48 k-points, spin-polarised, 7 steps): 18 s on 16 vCPUs (AMD EPYC).", "r²SCAN+U single point with band energies, 2 runs (22 atoms, 180 k-points, spin-polarised): 17 s (bands at 27 k-points) and 26 s (bands at 99 k-points) on 16 vCPUs (AMD EPYC).", "Together these used 1.9 vCPU-hours."]}}